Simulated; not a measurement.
{"formula": "RbAg2FeV2O8", "space_group": "P-3", "property": "electronic permittivity and Born charges", "method": {"name": "HSE06 perturbation theory, with the ions held, on the structure from r²SCAN+U (U = 2.5 eV on Fe and 1 eV on V), in its magnetic order and averaged over that order's domains", "program": "dft", "known_error": "In our tests of HSE06 on 15 magnetic insulators, beside four in which it gave no value or didn't finish, the electronic permittivity was typically 6% from the measured one, and no crystal's mean error was much over 10%, except in two compounds of Eu, whose values were 20 and 51% too high."}, "notes": ["The indices and the reflectance, at normal incidence, hold well below the gap and above the vibrations, and the polarisability is by Clausius and Mossotti's relation. A single permittivity is a mean over directions, and the single index and the reflectance follow from the mean electronic permittivity. The principal indices are listed lowest first, and the birefringence is their spread.", "Tensors have x along a and y in the plane of a and b, and a Born tensor is that of the atom at its site's listed position, with a row for each direction of the field. An element's sites are numbered in the structure's order.", "The structure's stability wasn't tested in HSE06.", "The remaining notes are on the crystal's structure and ground state.", "In our tests on oxides, the gap in r²SCAN with a U missed measured ones by 0.5 eV on average, and was about as often too wide as too narrow.", "r²SCAN+U can choose the wrong magnetic order, or give one to a crystal that really has none."], "values": {"electronic_permittivity": 4.38, "refractive_index": 2.09, "principal_refractive_indices": [2.068, 2.105, 2.105], "birefringence": 0.037, "reflectance_below_the_gap": 0.125, "electronic_polarisability_Å3_per_formula_unit": 24.3, "electronic_permittivity_tensor": [[4.43, 0, 0], [0, 4.43, 0], [0, 0, 4.28]], "born_charges_e": [{"site": "Rb", "mean": 1.31, "tensor": [[1.29, 0.04, 0], [-0.04, 1.29, 0], [0, 0, 1.33]]}, {"site": "Ag", "mean": 1.26, "tensor": [[1.21, -0.12, 0], [0.12, 1.21, 0], [0, 0, 1.37]]}, {"site": "Fe", "mean": 5.05, "tensor": [[5.29, 0.83, 0], [-0.83, 5.29, 0], [0, 0, 4.56]]}, {"site": "V", "mean": 4.39, "tensor": [[4.57, -0.19, 0], [0.19, 4.57, 0], [0, 0, 4.04]]}, {"site": "O1", "mean": -1.75, "tensor": [[-0.83, 0.03, 0], [-0.03, -0.83, 0], [0, 0, -3.59]]}, {"site": "O2", "mean": -2.36, "tensor": [[-1.61, -0.51, -0.02], [-0.41, -3.89, -1.25], [0.01, -1.2, -1.59]]}]}, "structure": {"cell": {"a": 5.465, "c": 7.428}, "sites": [["Rb", "1a", 0, 0, 0], ["Ag", "2d", "1/3", "2/3", 0.2673], ["Fe", "1b", 0, 0, 0.5], ["V", "2d", "1/3", "2/3", 0.7304], ["O", "2d", "1/3", "2/3", 0.9534], ["O", "6g", 0.0787, 0.332, 0.6572]], "relaxed_in": "r²SCAN+U (U = 2.5 eV on Fe and 1 eV on V)", "starting_structure": "a calculated one from the Materials Project"}, "ground_state": {"method": "r²SCAN+U", "program": "dft", "energy_above_hull_meV_per_atom": 0, "magnetic_order": "antiferromagnetic"}, "run_times": {"this_property": ["HSE06 single point (28 atoms, 12 k-points, spin-polarised): 41 s on 16 vCPUs (AMD EPYC).", "HSE06 DFPT permittivity and Born charges with their ground state (28 atoms, 12 k-points, spin-polarised): 12 min on 32 vCPUs (AMD EPYC).", "Together these used 6.8 vCPU-hours."]}}